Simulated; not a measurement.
{"formula": "Ag2SiS3", "space_group": "Cc", "property": "electronic permittivity and Born charges", "method": {"name": "HSE06 perturbation theory, with the ions held, on the structure from r²SCAN", "program": "dft", "known_error": "In our tests of HSE06 on 19 crystals without moments, the electronic permittivity was typically 2% from the measured one, and at worst 35% too low."}, "notes": ["The indices and the reflectance, at normal incidence, hold well below the gap and above the vibrations, and the polarisability is by Clausius and Mossotti's relation. A single permittivity is a mean over directions, and the single index and the reflectance follow from the mean electronic permittivity. The principal indices are listed lowest first, and the birefringence is their spread.", "Tensors have x along a and y in the plane of a and b, and a Born tensor is that of the atom at its site's listed position, with a row for each direction of the field. An element's sites are numbered in the structure's order.", "The structure's stability wasn't tested in HSE06.", "The remaining notes are on the crystal's structure and ground state.", "r²SCAN puts Cu's and Ag's filled d levels too high, so such a compound's gap is typically 0.6 to 1.1 eV too narrow, and can close."], "caution": "The crystal's structure or ground state is in some doubt; see the notes after the results.", "values": {"electronic_permittivity": 5.73, "refractive_index": 2.39, "principal_refractive_indices": [2.347, 2.399, 2.434], "birefringence": 0.087, "reflectance_below_the_gap": 0.169, "electronic_polarisability_Å3_per_formula_unit": 18.6, "electronic_permittivity_tensor": [[5.52, 0, 0.06], [0, 5.92, 0], [0.06, 0, 5.74]], "born_charges_e": [{"site": "Ag1", "mean": 1.13, "tensor": [[1.03, -0.05, 0.21], [-0.07, 1.25, 0], [0.15, 0, 1.13]]}, {"site": "Ag2", "mean": 1.1, "tensor": [[1.12, 0.01, -0.05], [0.02, 1.12, 0], [-0.01, 0.09, 1.07]]}, {"site": "Si", "mean": 3.03, "tensor": [[3.05, 0.19, -0.15], [0.03, 2.99, -0.24], [-0.09, 0.12, 3.07]]}, {"site": "S1", "mean": -1.84, "tensor": [[-1.21, 0.39, 0.13], [0.4, -1.74, -0.59], [0.14, -0.57, -2.57]]}, {"site": "S2", "mean": -1.74, "tensor": [[-1.59, 0.65, 0.16], [0.69, -2.26, -0.34], [0.24, -0.21, -1.37]]}, {"site": "S3", "mean": -1.69, "tensor": [[-2.4, 0.04, -0.3], [0.12, -1.35, 0.02], [-0.44, 0.02, -1.33]]}]}, "structure": {"cell": {"a": 6.601, "b": 12.344, "c": 6.428, "beta": 103.86}, "sites": [["Ag", "4a", 0, 0.0999, 0], ["Ag", "4a", 0.0319, 0.2621, 0.5146], ["Si", "4a", 0.4778, 0.0792, 0.4841], ["S", "4a", 0.1036, 0.4399, 0.3373], ["S", "4a", 0.1292, 0.282, 0.9156], ["S", "4a", 0.1543, 0.0806, 0.4098]], "relaxed_in": "r²SCAN", "starting_structure": "a calculated one from the Open Quantum Materials Database"}, "ground_state": {"method": "r²SCAN", "program": "dft", "energy_above_hull_meV_per_atom": 14, "magnetic_order": "none"}, "notes_on_the_results": {"notes": ["The remaining notes are on the crystal's structure and ground state.", "Started from a learned potential's guess instead, DFT relaxes the crystal into another form, with space group Cc and 20.89 Å³ per atom, which is 10 meV per atom lower.", "Another structure of this formula, one from the Materials Project in space group P2_1/c, lies 11 meV per atom below the crystal."]}, "run_times": {"this_property": ["HSE06 single point (12 atoms, 3×3×3 k-mesh): 20 s on 16 vCPUs (AMD EPYC).", "HSE06 DFPT permittivity and Born charges with their ground state (12 atoms, 3×3×3 k-mesh, further k-points of its own for the field's response): 4.1 min on 16 vCPUs (AMD EPYC).", "Together these used 70 vCPU-minutes."]}}